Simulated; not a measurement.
{"formula": "Ti2VSe6", "space_group": "C2/m", "property": "band gap", "method": {"name": "HSE06, without phonons or spin–orbit coupling", "program": "dft", "known_error": "In our tests HSE06 left no gap in two magnets that are measured to have one of about 1 eV or more."}, "notes": ["The calculation keeps the crystal's symmetry, so it could miss a gap that needs orbitals or charges to order, or atoms to pair.", "The remaining notes are on the crystal's structure and ground state.", "Without a U, r²SCAN+rVV10 can turn an insulating sulfide or selenide with moments into a metal, as r²SCAN did GaV₄S₈ in our tests, though most such metals had no gap in HSE06 either.", "r²SCAN+rVV10 can give a metal moments that are too large, or that the real one lacks, and can choose the wrong order."], "caution": "The crystal's structure or ground state is in some doubt; see the notes after the results.", "structure": {"cell": {"a": 16.166, "b": 3.479, "c": 7.48, "beta": 108.93}, "sites": [["Ti", "4i", 0.3361, 0, 0.6713], ["V", "2a", 0, 0, 0], ["Se", "4i", 0.1649, 0, 0.0843], ["Se", "4i", 0.1681, 0, 0.5798], ["Se", "4i", 0.5001, 0, 0.7569]], "relaxed_in": "r²SCAN+rVV10", "starting_structure": "a calculated one from the Alexandria database"}, "values": {"band_gap_eV": 0.0}, "ground_state": {"method": "r²SCAN+rVV10", "program": "dft", "energy_above_hull_meV_per_atom": 20, "band_gap_eV": 0.0, "magnetic_order": "antiferromagnetic", "kind_of_order_is_decided_in_this_method": false}, "notes_on_the_results": {"notes": ["The remaining notes are on the crystal's structure and ground state.", "The magnetic order is undecided, since the lowest states are too close to rank with confidence."]}, "run_times": {"this_property": ["HSE06 single point with band energies, 2 runs (18 atoms, 48 k-points, bands at 9 k-points, spin-polarised): 91 to 96 s each on 32 vCPUs (AMD EPYC).", "PBEsol+U single point, 6 runs (18 atoms, 12 k-points, spin-polarised): 15 to 21 s each on 4 vCPUs (AMD EPYC), summing to 1.8 min.", "PBEsol+U search for the lowest filling of the orbitals (18 atoms, 12 k-points, spin-polarised, light settings): 3.0 min on 4 vCPUs (AMD EPYC).", "Together these used 2.0 vCPU-hours."]}}